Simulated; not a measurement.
{"formula": "Ca2Ag2Si", "space_group": "Immm", "property": "relaxed structure and formation energy", "method": {"name": "r²SCAN", "program": "dft", "known_error": "On alloys and other crystals with few anions or none in our tests, it missed measured formation enthalpies by 0.05 eV per atom and volumes by 1.5% on average. Its competing phases and elements may have used any of our builds. Put on one zero, their energies agreed within 0.13 meV per atom in nine of ten, but about one magnetic run in fifty ended in another state."}, "notes": ["A learned potential took the relaxation's first steps, and DFT finished it. No distortion of lower symmetry was looked for, except any that an order of spins or orbitals brings, so the crystal may be unstable against one.", "The hull is built from a list of measured and predicted phases of these elements, in the same method. Most of those were relaxed by a learned potential and then loosely by DFT, which in a few left the potential's cell as it was.", "In our tests the cohesive energies of 22 transition metals missed by 0.4 eV per atom on average, and a compound carries its elements' errors in proportion.", "The states at the Fermi level are averaged over about 0.1 eV.", "The formation energy is relative to fcc Ca, fcc Ag and diamond Si.", "Our list of phases has no other structure of this formula, so none was compared."], "structure": {"cell": {"a": 4.505, "b": 5.631, "c": 8.924}, "sites": [["Ca", "4i", 0, 0, 0.3063], ["Ag", "4g", 0, 0.2553, 0], ["Si", "2b", 0, 0.5, 0.5]], "relaxed_in": "r²SCAN", "before_relaxation": {"source": "a calculated one from the Alexandria database", "space_group": "Immm", "cell": {"a": 4.516, "b": 5.707, "c": 8.978}, "sites": [["Ca", "4i", 0, 0, 0.3059], ["Ag", "4g", 0, 0.256, 0], ["Si", "2b", 0, 0.5, 0.5]]}}, "values": {"formation_energy_eV_per_atom": -0.341, "energy_above_hull_meV_per_atom": 71, "cohesive_energy_eV_per_atom": 3.26, "band_gap_eV": 0.0, "states_at_fermi_level_per_eV_per_atom": 0.28, "unenhanced_sommerfeld_coefficient_mJ_per_K2_per_mol_of_atoms": 0.65, "density_g_per_cm3": 4.75, "volume_Å3_per_atom": 22.64, "magnetic_order": "none", "dimensions_of_bonding": 3, "is_polar": false, "nearest_neighbours_Å": {"Ag–Si": 2.67, "Ca–Ag": 3.09}, "neighbours": {"Ca": "6 Ag (2 at 3.09 and 4 at 3.16 Å), 4 Si (2 at 3.30 and 2 at 3.54 Å) and 5 Ca (1 at 3.46 and 4 at 3.74 Å)", "Ag": "2 Si at 2.67 Å, 2 Ag at 2.76 and 2.88 Å and 6 Ca (2 at 3.09 and 4 at 3.16 Å)", "Si": "4 Ag at 2.67 Å and 8 Ca (4 at 3.30 and 4 at 3.54 Å) [distorted icosahedron]"}, "lowest_mixture_of_other_formulas": [{"formula": "CaAg2", "space_group": "Imma", "share_of_atoms": 0.6, "formation_energy_eV_per_atom": -0.28, "structure_is_from": "the Materials Project"}, {"formula": "CaSi", "space_group": "Cmcm", "share_of_atoms": 0.4, "formation_energy_eV_per_atom": -0.609, "structure_is_from": "the Materials Project"}], "energy_above_that_mixture_meV_per_atom": 71}, "notes_on_the_results": {"notes": ["No lower state came from starting with parallel spins.", "Its electrons could fill whole bands, but these overlap the next by at least 0.88 eV."]}, "run_times": {"relaxation_and_ground_state": ["The learned potential PET-MAD, first guess at the structure, which DFT may not use (5 atoms): 10 s on 4 vCPUs (Intel Xeon).", "r²SCAN single point, 5 runs (5 atoms): from 5 s (300 k-points, light settings) to 12 s (864 k-points) on 4 vCPUs (Intel Xeon), summing to 42 s.", "r²SCAN relaxation (5 atoms, 320 k-points, 5 steps): 13 s on 4 vCPUs (Intel Xeon).", "r²SCAN single point with band energies, 3 runs (5 atoms, 432 k-points): from 7 s (bands at 30 k-points) to 21 s (bands at 322 k-points) on 4 vCPUs (Intel Xeon), summing to 39 s.", "r²SCAN single point with band energies (5 atoms, 432 k-points, bands at 978 k-points): 14 s on 16 vCPUs (AMD EPYC).", "Together these used 11 vCPU-minutes."]}}